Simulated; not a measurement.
{"formula": "CaIrGa2Al2", "space_group": "Pmma", "property": "orbital make-up of the electronic states", "method": {"name": "r²SCAN, with Löwdin's projections of the states", "program": "our DFT code", "known_error": "In our tests on 61 crystals, our DFT code and VASP agreed within 0.05 eV on a centre and 1 point on a share nine times in ten, but another choice of orbitals often changes a share by 10 to 60% of itself, and typically moves a centre by 0.1 eV, or by 0.3 for an early metal's d and 0.7 for a metal's p."}, "notes": ["Our DFT code projects the states on free atoms' orbitals, made orthogonal by Löwdin's method, and our own script averages over energy, so counts and shares are approximate.", "A shell's centre is the mean energy of the middle 80% of its filled states, over all its element's atoms, and its marks are the means around their 10% and 90% points. Its count includes its share of the bonds, so a formally empty shell has one too.", "Energies are from the Fermi level, and states are counted down to −12 eV, or −17 for Ga 4s, Ga 4p and Al 3p. A shell may have gaps between its marks, so its centre is a mean and needn't be a level. Weight in a distant band can pull a mark far out, and the centre too.", "Densities of states are of both spins, and are converged to about 5%, except beside narrow peaks and in dips. Those at the Fermi level are averaged over about 0.1 eV, so beside a steep edge they take in its tail.", "The rest of the states lies in shells that aren't named, such as most elements' outer s, or in no orbital, as between the atoms. Most metals' empty p shells aren't projected on, so their neighbours' counts and shares take in part of that weight.", "The empty d shell of Ca is projected on for the shares, and not for the counts.", "The d shell of Ca is wide enough to take in part of the neighbours' states, so its weight at the Fermi level can be too high.", "These states are calculated without spin–orbit coupling, which would split Ir 5d."], "values": {"filled_shells": {"Ir 5d": {"electrons_per_atom": 8.2, "centre_eV": -3.39, "lower_mark_eV": -5.4, "upper_mark_eV": -1.4}, "Ga 4s": {"electrons_per_atom": 1.2, "centre_eV": -6.26, "lower_mark_eV": -9.1, "upper_mark_eV": -2.3}, "Ga 4p": {"electrons_per_atom": 2.4, "centre_eV": -2.82, "lower_mark_eV": -7.0, "upper_mark_eV": -0.5}, "Al 3p": {"electrons_per_atom": 2.1, "centre_eV": -4.03, "lower_mark_eV": -8.4, "upper_mark_eV": -0.7}}, "states_at_the_fermi_level_per_eV_per_atom": 0.21, "mean_states_per_eV_per_atom_in_ranges_from_the_fermi_level": {"−1.5 to 0 eV": 0.45, "−0.3 to 0 eV": 0.28, "0 to 0.3 eV": 0.17, "0 to 1.5 eV": 0.17}, "shares_at_the_fermi_level_percent": {"Ga 4p": 37, "Al 3p": 22, "Ir 5d": 15, "Ca 3d": 14, "Ga 4s": 3, "the rest": 9}, "states_at_the_fermi_level_per_eV_per_atom_of_its_element": {"Ca 3d": 0.17, "Ir 5d": 0.19, "Ga 4s": 0.018, "Ga 4p": 0.23, "Al 3p": 0.14}}, "structure": {"cell": {"a": 7.944, "b": 4.015, "c": 6.891}, "sites": [["Ca", "2e", 0.25, 0, 0.3907], ["Ir", "2e", 0.25, 0, 0.8142], ["Ga", "4j", 0.0533, 0.5, 0.6969], ["Al", "2a", 0, 0, 0], ["Al", "2f", 0.25, 0.5, 0.0435]], "relaxed_in": "r²SCAN", "starting_structure": "a calculated one from the Open Quantum Materials Database"}, "ground_state": {"method": "r²SCAN", "program": "our DFT code", "energy_above_hull_meV_per_atom": 113, "magnetic_order": "none"}, "notes_on_the_results": {"notes": ["Within 1.5 eV of the Fermi level the density of states, per eV and atom and averaged over about 0.1 eV, is highest (0.59) at −1.15 eV. It stays above half of that from −2.48 to −0.18 eV, which reaches beyond those 1.5 eV. Within 1.5 eV of the Fermi level it is lowest (0.10) at +0.75 eV."]}, "run_times": {"this_property": ["Our DFT code, r²SCAN single point with density of states, 2 runs (12 atoms, 225 k-points, 1,440-point k-mesh for the density of states): 24 to 25 s each on 16 vCPUs (AMD EPYC).", "Of these, the runs added for the analysis of the shells (methods run: r²SCAN) used 6.4 vCPU-minutes.", "Of these, the runs added for the analysis of the Fermi level (methods run: r²SCAN) used 6.7 vCPU-minutes.", "A calculation may also rest on runs that weren't added for it."]}}